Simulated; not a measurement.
{"formula": "Ni5ZnTe", "space_group": "P4/mmm", "property": "band gap", "method": {"name": "HSE06, without phonons or spin–orbit coupling, but for the values that name the coupling", "program": "dft", "known_error": "In our tests HSE06 closed several narrow gaps, of up to 0.3 eV, and an optical one of 0.75 eV. A zero can also be false where the real crystal has a lower symmetry."}, "notes": ["The calculation keeps the crystal's symmetry, so it could miss a gap that needs orbitals or charges to order, or atoms to pair."], "structure": {"cell": {"a": 3.619, "c": 6.918}, "sites": [["Ni", "1a", 0, 0, 0], ["Ni", "4i", 0, 0.5, 0.2453], ["Zn", "1c", 0.5, 0.5, 0], ["Te", "1b", 0, 0, 0.5]], "relaxed_in": "r²SCAN", "starting_structure": "a calculated one from the Alexandria database"}, "values": {"band_gap_eV": 0.0, "band_gap_with_spin_orbit_eV": 0.0}, "ground_state": {"method": "r²SCAN", "program": "dft", "energy_above_hull_meV_per_atom": 104, "band_gap_eV": 0.0, "band_gap_with_spin_orbit_eV": 0.0, "magnetic_order": "none"}, "notes_on_the_results": {"notes": ["When HSE06 is made self-consistent with spin–orbit coupling, there is still no gap."]}, "run_times": {"this_property": ["HSE06 single point with band energies (7 atoms, 216 k-points, bands at 8 k-points): 18 s on 16 vCPUs (AMD EPYC).", "HSE06 single point (7 atoms, 216 k-points): 17 s on 16 vCPUs (AMD EPYC).", "r²SCAN+SOC single point with band energies (7 atoms, 294 k-points, with a search for the band edges over many further k-points): 11 s on 16 vCPUs (AMD EPYC).", "HSE06+SOC single point with band energies (7 atoms, 216 k-points, bands at 5 k-points): 3.0 min on 16 vCPUs (AMD EPYC).", "Together these used 60 vCPU-minutes."]}}